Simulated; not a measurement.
{"subject": "Diffusion of one Os adatom on Ge(100)-(2×1), with one H on each dimer atom", "series": ["Adatoms on Ge(100)-(2×1), with one H on each dimer atom, in which the adatom changes"], "substrate": "The cell has Ge₅₆H₂₄ and one adatom, in 11.31 × 11.31 Å at 90°, and is 26.2 Å high. The slab was cut from the bulk crystal, with 7 atomic layers and an H-capped back. The lowest 2 layers and their H are held. Its lattice constants are r²SCAN+rVV10's. The clean slab was relaxed in each semilocal method, also from one random shake, which found nothing lower by over 0.02 eV.", "method": {"r²SCAN+rVV10": "Plane-wave PAW in the DFT code, with a cutoff of 570 eV (the middle of a smooth one), 2 × 2 k-points shifted off Γ, Gaussian smearing of 0.01 eV extrapolated to zero, and a dipole correction. Spin is collinear, with a free moment. Each site and saddle is converged to 0.03 eV/Å on DFT's own forces, and each saddle's DFT curvature along its path is negative or nearly zero, unless a doubt says otherwise. Forces had an SCF tolerance of 1e-6 eV an atom, which is looser than the default. Each energy had the default, and the program's search for lower electronic states.", "rev-vdW-DF2": "Converged in the same way in the same cell, with a cutoff of 510 eV. Its points began at r²SCAN+rVV10's, and it had no search of its own for other sites or paths.", "PBEsol": "Converged in the same way in the same cell, with a cutoff of 510 eV. Its points began at r²SCAN+rVV10's, and it had no search of its own for other sites or paths.", "HSE06+D3(BJ)": "Single points on r²SCAN+rVV10's structures, at 510 eV, with the search for lower electronic states. D3 has its published weights, under which its coefficients can jump along a path, so the barriers are HSE06's without it. Only each route's highest saddle was repeated.", "search": "The learned potential PET-MAD-S v1.6.0, corrected to this case's 268 r²SCAN+rVV10 points, proposed the structures. From 16 unlike places it found 9 sites and traced 3 paths between sites. Exchange with the surface's atoms isn't covered. Every energy here is DFT's, but which sites a saddle joins, and the stability of each point in other directions, rest on that corrected potential. Two uncorrected potentials also relaxed starts on and between the surface's caps. DFT tried 1 proposal of theirs, which gave no site under the lowest until then. Further rounds let routes stop at minima beneath the surface that lie above the lowest site, but DFT converged no lower route, so the sites and routes are the earlier rounds'.", "left_out": "The energies have no zero-point or thermal part, and no spin–orbit coupling. The cell is neutral, and the surface has no defects but those named."}, "known_errors": ["Against 87 measured barriers on flat faces, mostly of metals, r²SCAN+rVV10's median error is 26% (0.08 eV), more often too high than too low, which misses our mark of 20%. Between cases that share an adatom or a substrate and differ by over 0.1 eV, it has the right order in 169 of 186 pairs, with a mean error of 47% of the mean difference. The measurements have errors too, and those of different laboratories sometimes differ severalfold. Only 9 of them aren't on metals (Ge(001), Si(001), TiO2(110), graphene), and there the median error is 31% (0.09 eV), or 26% in PBEsol.", "Against 26 measured adsorption energies of metal atoms, nearly all on metals, r²SCAN+rVV10's median error is 26% (0.53 eV; always guessing the measured median gives 15%), and it binds too strongly in 21. That misses our mark of 10%.", "A harder search from other starts, begun on another potential, was made for 19 random cases of this sort (4 slower ones, on the less symmetric faces above all, had not ended, and may do worse). It changed 1 of 18 barriers by over 0.03 eV (+0.12 eV), and 3 more had a value in only one of the searches. Rearranged structures are only met by chance, and it met one over 0.1 eV below the usual search's lowest in 4 of those cases. In one its lowest site was 0.1 eV (3%) lower.", "Thicker or wider slabs of this sort weren't tried with an adatom."], "meanings": "An adsorption energy is from the clean slab and the free atom, and is negative where the atom binds. A barrier for hopping is the highest saddle on the lowest route that was found from the adatom's lowest site to a copy of it, less that site's energy. A structure counts as rearranged, and not as a site, if an atom of the slab has left its place, or if the adatom lies over 2 Å below where it would touch the slab from above (by covalent radii). Hydrogen isn't counted in that height, and at a site the hydrogens may have turned, and one may have left its atom, by up to 4.2 Å.", "doubts": ["Some of these results are doubtful; see the notes after them."], "energies_eV": {"adsorption energy": {"r²SCAN+rVV10": -5.331, "rev-vdW-DF2": -5.792, "PBEsol": -6.409, "HSE06+D3(BJ)": -4.956}, "adsorption energy in the rearranged structure": {"r²SCAN+rVV10": -5.543}}, "not_found": ["r²SCAN+rVV10 has no barrier for hopping in the easiest direction, as the paths that were tried lead down into a rearranged structure."], "agreement_between_methods": ["The adsorption energy spans 1.453 eV among these 4 methods, or 26% of their mean size.", "They agree on the sign of each energy that more than one of them gives."], "sites_and_saddles_in_r²SCAN+rVV10": {"lowest site": {"nearest_neighbours_A": "1 Ge at 2.28, 4 Ge at 2.50", "height_over_the_clean_slab's_outermost_atom_A": -1.85, "most_displaced_atom_of_the_slab": "Ge, by 1.35 Å, with its neighbours 2 Ge at 2.42, 1 Ge at 2.46, 1 Os at 2.91 Å", "adatom's_Bader_charge_e": -0.53, "adatom's_Hirshfeld_moment_muB": 0.0, "highest_filled_and_lowest_empty_level_at_the_sampled_k_points_from_the_vacuum_eV": {"r²SCAN+rVV10": [-4.91, -3.92], "HSE06+D3(BJ)": [-5.11, -3.69]}, "atoms_around_the_adatom_A": "Os 0.00 0.00 0.00; Ge 0.00 0.00 -2.28; Ge -2.44 -0.30 0.46; Ge 0.29 2.44 0.46; Ge 2.44 0.29 0.46; Ge -0.29 -2.44 0.46; Ge 2.05 -2.06 0.03; Ge -2.06 2.05 0.03; H -2.73 -0.53 1.95; H 2.74 0.53 1.95; H 0.53 2.74 1.95; H -0.53 -2.74 1.95"}, "rearranged structure": {"energy_over_the_lowest_site_eV": -0.213, "nearest_neighbours_A": "1 H at 1.65, 1 Ge at 2.20, 2 Ge at 2.44, 1 Ge at 2.51", "height_over_the_clean_slab's_outermost_atom_A": -1.66, "most_displaced_atom_of_the_slab": "H, by 2.60 Å, with its neighbours 1 Os at 1.65 Å", "adatom's_Bader_charge_e": -0.51, "adatom's_Hirshfeld_moment_muB": 0.0, "highest_filled_and_lowest_empty_level_at_the_sampled_k_points_from_the_vacuum_eV": {"r²SCAN+rVV10": [-4.92, -4.28]}, "atoms_around_the_adatom_A": "Os 0.00 0.00 0.00; H -1.00 1.00 -0.84; Ge -0.66 0.66 1.99; Ge 0.86 2.04 -1.03; Ge -2.04 -0.87 -1.03; Ge 1.75 -1.76 0.37; Ge 2.18 0.61 -2.56; Ge -0.61 -2.18 -2.56; Ge 3.52 -0.75 -1.01; Ge 0.75 -3.52 -1.01; H 2.38 -2.38 1.63; Ge 2.76 2.92 0.25; Ge -2.93 -2.76 0.25; Ge 0.78 -0.78 -3.97"}}, "clean_surface": {"band_edges_on_a_Γ_centred_2x2_mesh_from_the_vacuum_eV": {"r²SCAN+rVV10": [-4.9, -3.54], "HSE06+D3(BJ)": [-5.07, -3.34]}, "the_same_at_the_k_points_of_the_adatom's_runs,_which_can_miss_the_edges": {"r²SCAN+rVV10": [-4.93, -3.54], "HSE06+D3(BJ)": [-5.11, -3.32]}}, "free_atom": {"moment_muB": {"r²SCAN+rVV10": 4.0, "rev-vdW-DF2": 4.0, "PBEsol": 4.0, "HSE06+D3(BJ)": 4.0}}, "notes_on_the_results": {"doubts": ["The search's lowest site opens no bond of the surface's caps. A separate start, with the atom inside one of the surface's bonds to H, gives no value, as it stuck in a high minimum in r²SCAN+rVV10, from which rev-vdW-DF2 relaxed on to a lower structure or spin.", "The search met a structure in which the atom has gone beneath the surface, or displaced or reacted with its atoms, and which is 0.21 eV lower in r²SCAN+rVV10. So any barriers are those of a metastable adatom, and the barrier to that structure, which wasn't calculated, may be lower."]}, "run_times": ["r²SCAN+rVV10 relaxation of a clean slab (80 atoms): 104 s on 16 vCPUs (AMD EPYC).", "search for sites and paths on the learned potential PET-MAD-S v1.6.0 (81 atoms): 1,007 s on 8 vCPUs (AMD EPYC).", "r²SCAN+rVV10 single points that steer the search in the DFT code, 62 runs (81 atoms): 14 to 36 s each on one H100.", "search for sites and paths on the learned potential PET-MAD-S v1.6.0, corrected to the DFT points so far, 3 runs (81 atoms): 364 to 5,663 s each on 8 vCPUs (AMD EPYC, Intel Xeon).", "search for sites and paths on the learned potential PET-MAD-S v1.6.0, corrected to the DFT points so far, 4 runs (81 atoms): 769 to 20,213 s each on 16 vCPUs (AMD EPYC, Intel Xeon).", "r²SCAN+rVV10 points that settle a minimum, and its search for lower states, in the DFT code, 9 runs (81 atoms): 47 to 167 s each on one H100.", "r²SCAN+rVV10 points that settle a saddle, and its search for lower states, in the DFT code, 14 runs (81 atoms): 37 to 296 s each on one H100.", "search for sites between the caps, on the learned potential PET-MAD-S v1.6.0 (81 atoms): 79 s on 16 vCPUs (Intel Xeon).", "search for sites between the caps, on the learned potential PET-OMat-S v1.0.0 (81 atoms): 118 s on 16 vCPUs (AMD EPYC).", "r²SCAN+rVV10 single point of a clean slab, with the search for lower states, in the DFT code (80 atoms): 161 s on 16 vCPUs (AMD EPYC).", "r²SCAN+rVV10 states of a free atom in the DFT code (1 atoms): 363 s on 8 vCPUs (AMD EPYC).", "r²SCAN+rVV10 single point of a clean slab, for its band edges, in the DFT code (80 atoms): 9 s on one H200.", "rev-vdW-DF2 relaxation of a clean slab, 2 runs (80 atoms): 44 to 374 s each on 16 vCPUs (AMD EPYC 9755, Intel Xeon 6975P-C).", "rev-vdW-DF2 points that settle a minimum, and its search for lower states, in the DFT code, 2 runs (81 atoms): 37 to 95 s each on one H100.", "PBEsol relaxation of a clean slab, 2 runs (80 atoms): 28 to 129 s each on 16 vCPUs (Intel Xeon).", "PBEsol points that settle a minimum, and its search for lower states, in the DFT code, 2 runs (81 atoms): 42 to 71 s each on one H100.", "rev-vdW-DF2 single point of a clean slab, with the search for lower states, in the DFT code (80 atoms): 160 s on 16 vCPUs (AMD EPYC).", "rev-vdW-DF2 states of a free atom in the DFT code (1 atoms): 53 s on 8 vCPUs (AMD EPYC).", "PBEsol single point of a clean slab, with the search for lower states, in the DFT code (80 atoms): 98 s on 16 vCPUs (Intel Xeon).", "PBEsol states of a free atom in the DFT code (1 atoms): 35 s on 8 vCPUs (AMD EPYC).", "HSE06+D3(BJ) single point of a clean slab, with the search for lower states, in the DFT code (80 atoms): 1,901 s on 32 vCPUs (AMD EPYC 9755).", "HSE06+D3(BJ) states of a free atom in the DFT code (1 atoms): 298 s on 8 vCPUs (AMD EPYC 9755).", "HSE06+D3(BJ) single point of a clean slab, for its band edges, in the DFT code (80 atoms): 112 s on 32 vCPUs (AMD EPYC 9755).", "HSE06+D3(BJ) single points, with the search for lower states, in the DFT code (81 atoms): 43 s on one H100."]}